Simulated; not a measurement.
{"formula": "Fr2ZrTe3", "space_group": "Cmcm", "property": "electric field gradients and quadrupole couplings", "method": {"name": "r²SCAN+rVV10", "program": "dft", "known_error": "In our tests on 74 crystals, 83 quadrupole couplings of various elements lay typically 10% from the measured ones, and within 25% four times in five, though small ones can be far off."}, "notes": ["The gradients are for atoms at rest. Vzz is the tensor's principal value of largest size. A coupling is the size of eQVzz/h, for the isotope's tabulated quadrupole moment Q (Stone, IAEA, INDC(NDS)-0833, 2021). A site's number counts its element's sites in the structure's order.", "Spin–orbit coupling is left out, which can move the gradients at and beside Te. In our tests it moved some heavy elements' by next to nothing, and Bi's in Bi₂Se₃ by over half.", "We haven't compared a gradient at Fr with measurement, so the known error doesn't cover it.", "The remaining notes are on the crystal's structure and ground state.", "Nearly all the compounds of Fr from which the hull is built are copies of like elements' compounds, so a missing competing phase is likelier than usual.", "Without spin–orbit coupling, a narrow gap in r²SCAN+rVV10 of a compound of Sb, Te, Hg or Tl can be too wide as well as too narrow."], "caution": "Some of these results are doubtful; see the notes after them.", "values": {"sites": {"Fr": {"Vzz_1e21_V_per_m2": 12.7, "asymmetry": 0.71}, "Zr": {"Vzz_1e21_V_per_m2": -3.46, "asymmetry": 0.85, "Vzz_axis": "along a", "isotope": "91Zr", "quadrupole_coupling_size_MHz": 14.7, "highest_NQR_line_MHz": 3.99}, "Te1": {"Vzz_1e21_V_per_m2": -3.57, "asymmetry": 0.57}, "Te2": {"Vzz_1e21_V_per_m2": -5.46, "asymmetry": 0.76}}}, "structure": {"cell": {"a": 13.838, "b": 10.349, "c": 7.656}, "sites": [["Fr", "8g", 0.1509, 0.1682, 0.25], ["Zr", "4c", 0, 0.5809, 0.25], ["Te", "4c", 0, 0.8423, 0.25], ["Te", "8e", 0.358, 0, 0]], "relaxed_in": "r²SCAN+rVV10", "starting_structure": "a guess, made by putting other elements into another crystal's structure, with its cell estimated from like compounds, by learned potentials and a fit to DFT's volumes"}, "ground_state": {"method": "r²SCAN+rVV10", "program": "dft", "energy_above_hull_meV_per_atom": 0, "magnetic_order": "none"}, "notes_on_the_results": {"notes": ["Where the asymmetry is near 1, Vzz's sign and axis say little."]}, "run_times": {"this_property": ["r²SCAN+rVV10 single point with electric field gradients (12 atoms, 105 k-points): 24 s on 16 vCPUs (Intel Xeon)."]}}